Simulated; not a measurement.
{"formula": "Ni8Ru", "space_group": "I4/mmm", "property": "Mössbauer parameters", "of": {"nucleus": "99Ru"}, "method": {"name": "r²SCAN", "program": "dft", "known_error": "In our tests its isomer shifts missed 11 measured ones by 0.06 mm/s on average, of a range of 1.9."}, "notes": ["The parameters are for atoms at rest. Velocities are for the γ ray of 89.4 keV. The coupling is eQVzz, for the excited level's tabulated quadrupole moment Q of +231 mb (Stone, IAEA, INDC(NDS)-0833, 2021).", "The hyperfine field rests on the calculated magnetic order, leaves out its orbital and dipolar parts, which can be as large, and isn't given as a value. In our tests on two oxides, with parallel spins, it was 0.9 and 2.9 times the measured one.", "The isomer shift is against Ru metal, from the density at the nucleus by a straight line that is fitted to the measured shifts of 11 sites. Four of those are complex ions, which we calculated in salts of our own choice. We haven't compared this nucleus's calculated couplings with measured ones.", "The gradients are those of the magnetic state, whose order, uneven filling of the orbitals or slight distortion can give a site a gradient or an asymmetry that the structure's symmetry forbids.", "The remaining notes are on the crystal's structure and ground state.", "r²SCAN can give a metal moments that are too large, or that the real one lacks, and can choose the wrong order."], "caution": "The crystal's structure or ground state is in some doubt; see the notes after the results.", "structure": {"cell": {"a": 7.476, "c": 3.541}, "sites": [["Ni", "8h", 0.3318, 0.3318, 0], ["Ni", "8i", 0.3356, 0, 0], ["Ru", "2a", 0, 0, 0]], "relaxed_in": "r²SCAN", "starting_structure": "a calculated one from the Alexandria database"}, "values": {"sites": {"Ru": {"isomer_shift_mm_per_s": -0.02, "quadrupole_coupling_mm_per_s": -0.05, "Vzz_1e21_V_per_m2": -0.65, "asymmetry": 0, "Vzz_axis": "along c", "contact_hyperfine_field_T": null}}}, "ground_state": {"method": "r²SCAN", "program": "dft", "energy_above_hull_meV_per_atom": 35, "magnetic_order": "ferromagnetic"}, "notes_on_the_results": {"notes": ["At Ru the calculation gives a contact hyperfine field of −41.5 T, counted as positive along the crystal's net spin moment.", "By Löwdin's projections, Ru's d orbitals hold 7.42 electrons, and dxy + dx²−y² − (dxz + dyz)/2 − dz² is −0.02, with z along the axis of Vzz. These counts move charge from anions to cations, so they compare only between sites with like neighbours, and to about 0.03 electron. A positive imbalance makes Vzz more positive, but uneven p orbitals, which aren't counted, often outweigh it.", "The remaining notes are on the crystal's structure and ground state.", "The ground state leaves out spin–orbit coupling, which is strong on Ru, and can change or remove the moments, and with them the order and any gap."]}, "run_times": {"this_property": ["r²SCAN single point with electric field gradients, 2 runs (9 atoms, spin-polarised): 46 s (2,187 k-points) and 91 s (3,993 k-points) on 16 vCPUs (AMD EPYC).", "r²SCAN single point (9 atoms, 1,029 k-points, spin-polarised): 86 s on 4 vCPUs (AMD EPYC).", "Together these used 42 vCPU-minutes."]}}